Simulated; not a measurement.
{"material": "amorphous SnTiO₄ on 4H-SiC", "family": "amorphous insulators on GaN and silicon carbide", "design": {"channel": "4H-SiC", "host": "Ti", "guest": "Sn", "share": 0.5, "nitrogen": 0}, "what": "one periodic stack of amorphous SnTiO₄ and 4H-SiC(0001), with two interfaces", "formula": "Sn17Ti17C120H24O80Si120", "method": "Quenched from the melt with the learned potential PET-MAD, and partly relaxed in r²SCAN with the channel's inner planes held. The barriers use this stack's line-up, HSE06 edges for the channel, and dielectric-dependent PBE0 edges for the vibrating glass. The channel is two mirrored halves, whose backs are capped with hydrogen and face each other across a gap.", "check_against_measurements": {"summary": "Barriers for holes were compared with 18 photoemission values from three groups, mostly of simple oxides on GaN. A change of insulator within one group's values was 0.63 eV off, against 1.03 eV for predicting no change, but among the metal oxides alone it was hardly better than predicting no change. Barriers for electrons failed the same check (1.6 eV off, no better than no change), and oxynitrides, the interface's own dipole and the other properties are unchecked.", "properties": {"barrier for holes": {"bar": "missed, with an error in a change of 0.63 eV, where 0.5 was allowed and predicting no change gives 1.03", "least_change_taken_as_resolved": "0.65 eV"}}, "failed": {"barrier for electrons": "an error in a change of 1.63 eV, against a bar of 0.50 and 1.60 for predicting no change"}}, "known_limit": "Against 12 measured cases on GaN and SiC, ten of this method's conduction edges were within about 0.8 eV, as often high as low. MgO's was about 3 eV too low, and that of an oxide of Al and Ti 1.5 eV too high. So a change in the barrier for electrons between insulators was no better than predicting none.", "caveats": ["By our own rule, a cell is partly crystallised if its cations' strongest Bragg peak is over half a perfect crystal's. Glassy ones have 0.15 to 0.4 of it, and some lie between.", "The hybrid's gaps of these glasses can miss those of real films by about 2 eV either way. Silica's is 9.9 eV against a measured 8.9 (Afanas'ev and Stesmans, 2000), and MgO's barriers on GaN are 2.3 eV for holes and 0.1 for electrons, against a measured 1.2 and 2.8 (Supardan and colleagues, 2019)."], "quench_ps": 14.1, "partly_crystallised": false, "strongest_bragg_peak_of_the_cations": 0.289, "barriers_ev": {"electrons": -0.019, "holes": 1.358}, "r2scan_gap_at_one_k_point_ev": 0.007, "largest_force_left_ev_angstrom": 0.369, "structure_from_learned_potential": {"lattice_angstrom": [[9.228, 5.328, 0.0], [-9.228, 5.328, 0.0], [0.0, 0.0, 45.537]], "sites_fractional": [["Si", 0.9987, 0.5043, 0.6022], ["Si", 0.1658, 0.8388, 0.602], ["Si", 0.999, 0.0046, 0.6024], ["Si", 0.1634, 0.3378, 0.6029], ["Si", 0.3307, 0.6682, 0.6019], ["Si", 0.3331, 0.1699, 0.6026], ["Si", 0.498, 0.5044, 0.602], ["Si", 0.6624, 0.836, 0.6028], ["Si", 0.5003, 0.0041, 0.6031], ["Si", 0.6642, 0.3355, 0.6027], ["Si", 0.8336, 0.6696, 0.6023], ["Si", 0.8302, 0.1681, 0.6026], ["C", 0.1656, 0.6708, 0.5878], ["C", 0.3337, 0.0036, 0.5883], ["C", 0.1668, 0.1715, 0.5885], ["C", 0.33, 0.5014, 0.5876], ["C", 0.4971, 0.8358, 0.588], ["C", 0.4981, 0.3363, 0.5883], ["C", 0.6666, 0.6708, 0.5883], ["C", 0.8309, 0.0013, 0.5883], ["C", 0.6656, 0.1692, 0.588], ["C", 0.8314, 0.5014, 0.588], ["C", 0.9993, 0.8379, 0.5877], ["C", 0.997, 0.3356, 0.5882], ["Si", 0.1665, 0.6675, 0.5468], ["Si", 0.3335, 0.0005, 0.547], ["Si", 0.167, 0.1678, 0.5471], ["Si", 0.3324, 0.4998, 0.5468], ["Si", 0.4994, 0.8338, 0.5469], ["Si", 0.4995, 0.3337, 0.547], ["Si", 0.6669, 0.6677, 0.5471], ["Si", 0.8327, 0.9998, 0.5471], ["Si", 0.6666, 0.1671, 0.547], ["Si", 0.8329, 0.4999, 0.547], ["Si", 0.9998, 0.8342, 0.5468], ["Si", 0.9993, 0.3336, 0.547], ["C", 0.1667, 0.5, 0.5328], ["C", 0.3333, 0.8333, 0.5328], ["C", 0.1667, 1.0, 0.5328], ["C", 0.3333, 0.3333, 0.5328], ["C", 0.5, 0.6667, 0.5328], ["C", 0.5, 0.1667, 0.5328], ["C", 0.6667, 0.5, 0.5328], ["C", 0.8333, 0.8333, 0.5328], ["C", 0.6667, 1.0, 0.5328], ["C", 0.8333, 0.3333, 0.5328], ["C", 0.0, 0.6667, 0.5328], ["C", 0.0, 0.1667, 0.5328], ["Si", 0.1667, 0.5, 0.4912], ["Si", 0.3333, 0.8333, 0.4912], ["Si", 0.1667, 1.0, 0.4912], ["Si", 0.3333, 0.3333, 0.4912], ["Si", 0.5, 0.6667, 0.4912], ["Si", 0.5, 0.1667, 0.4912], ["Si", 0.6667, 0.5, 0.4912], ["Si", 0.8333, 0.8333, 0.4912], ["Si", 0.6667, 1.0, 0.4912], ["Si", 0.8333, 0.3333, 0.4912], ["Si", 0.0, 0.6667, 0.4912], ["Si", 0.0, 0.1667, 0.4912], ["C", 0.1667, 0.6667, 0.4774], ["C", 0.3333, 0.0, 0.4774], ["C", 0.1667, 0.1667, 0.4774], ["C", 0.3333, 0.5, 0.4774], ["C", 0.5, 0.8333, 0.4774], ["C", 0.5, 0.3333, 0.4774], ["C", 0.6667, 0.6667, 0.4774], ["C", 0.8333, 0.0, 0.4774], ["C", 0.6667, 0.1667, 0.4774], ["C", 0.8333, 0.5, 0.4774], ["C", 0.0, 0.8333, 0.4774], ["C", 0.0, 0.3333, 0.4774], ["Si", 0.1667, 0.6667, 0.4359], ["Si", 0.3333, 0.0, 0.4359], ["Si", 0.1667, 0.1667, 0.4359], ["Si", 0.3333, 0.5, 0.4359], ["Si", 0.5, 0.8333, 0.4359], ["Si", 0.5, 0.3333, 0.4359], ["Si", 0.6667, 0.6667, 0.4359], ["Si", 0.8333, 0.0, 0.4359], ["Si", 0.6667, 0.1667, 0.4359], ["Si", 0.8333, 0.5, 0.4359], ["Si", 0.0, 0.8333, 0.4359], ["Si", 0.0, 0.3333, 0.4359], ["C", 1.0, 0.5, 0.4222], ["C", 0.1667, 0.8333, 0.4222], ["C", 0.0, 0.0, 0.4222], ["C", 0.1667, 0.3333, 0.4222], ["C", 0.3333, 0.6667, 0.4222], ["C", 0.3333, 0.1667, 0.4222], ["C", 0.5, 0.5, 0.4222], ["C", 0.6667, 0.8333, 0.4222], ["C", 0.5, 1.0, 0.4222], ["C", 0.6667, 0.3333, 0.4222], ["C", 0.8333, 0.6667, 0.4222], ["C", 0.8333, 0.1667, 0.4222], ["Si", 1.0, 0.5, 0.3806], ["Si", 0.1667, 0.8333, 0.3806], ["Si", 0.0, 0.0, 0.3806], ["Si", 0.1667, 0.3333, 0.3806], ["Si", 0.3333, 0.6667, 0.3806], ["Si", 0.3333, 0.1667, 0.3806], ["Si", 0.5, 0.5, 0.3806], ["Si", 0.6667, 0.8333, 0.3806], ["Si", 0.5, 1.0, 0.3806], ["Si", 0.6667, 0.3333, 0.3806], ["Si", 0.8333, 0.6667, 0.3806], ["Si", 0.8333, 0.1667, 0.3806], ["C", 0.1667, 0.6667, 0.3668], ["C", 0.3333, 0.0, 0.3668], ["C", 0.1667, 0.1667, 0.3668], ["C", 0.3333, 0.5, 0.3668], ["C", 0.5, 0.8333, 0.3668], ["C", 0.5, 0.3333, 0.3668], ["C", 0.6667, 0.6667, 0.3668], ["C", 0.8333, 0.0, 0.3668], ["C", 0.6667, 0.1667, 0.3668], ["C", 0.8333, 0.5, 0.3668], ["C", 0.0, 0.8333, 0.3668], ["C", 0.0, 0.3333, 0.3668], ["H", 0.1667, 0.6667, 0.3433], ["H", 0.3333, 0.0, 0.3433], ["H", 0.1667, 0.1667, 0.3433], ["H", 0.3333, 0.5, 0.3433], ["H", 0.5, 0.8333, 0.3433], ["H", 0.5, 0.3333, 0.3433], ["H", 0.6667, 0.6667, 0.3433], ["H", 0.8333, 0.0, 0.3433], ["H", 0.6667, 0.1667, 0.3433], ["H", 0.8333, 0.5, 0.3433], ["H", 0.0, 0.8333, 0.3433], ["H", 0.0, 0.3333, 0.3433], ["Si", 0.0017, 0.5024, 1.0], ["Si", 0.1696, 0.8346, 0.9997], ["Si", 0.0007, 1.0, 0.9994], ["Si", 0.1656, 0.3346, 0.0001], ["Si", 0.3359, 0.6672, 0.0006], ["Si", 0.3374, 0.1692, 0.9985], ["Si", 0.5017, 0.5022, 1.0], ["Si", 0.6674, 0.8312, 0.0], ["Si", 0.5042, 0.0009, 0.9993], ["Si", 0.6634, 0.3299, 0.9974], ["Si", 0.8347, 0.6706, 0.9993], ["Si", 0.8332, 0.1656, 0.9996], ["C", 0.1695, 0.6685, 0.0142], ["C", 0.3368, 0.0019, 0.0131], ["C", 0.168, 0.1675, 0.0127], ["C", 0.3328, 0.4992, 0.0141], ["C", 0.5018, 0.8337, 0.0139], ["C", 0.5012, 0.3349, 0.0134], ["C", 0.668, 0.6673, 0.0144], ["C", 0.8338, 0.999, 0.0139], ["C", 0.6685, 0.1677, 0.0136], ["C", 0.8316, 0.5001, 0.0121], ["C", 0.0028, 0.8353, 0.0137], ["C", 0.9989, 0.333, 0.014], ["Si", 0.1673, 0.6671, 0.0552], ["Si", 0.3342, 0.0005, 0.0547], ["Si", 0.167, 0.1668, 0.0547], ["Si", 0.333, 0.4996, 0.0552], ["Si", 0.5004, 0.8336, 0.0552], ["Si", 0.5004, 0.3335, 0.0547], ["Si", 0.6671, 0.6668, 0.0553], ["Si", 0.8333, 0.9997, 0.0551], ["Si", 0.6671, 0.1671, 0.0548], ["Si", 0.8323, 0.4996, 0.0543], ["Si", 0.0004, 0.8337, 0.055], ["Si", 0.9995, 0.3331, 0.0551], ["C", 0.1667, 0.5, 0.069], ["C", 0.3333, 0.8333, 0.069], ["C", 0.1667, 1.0, 0.069], ["C", 0.3333, 0.3333, 0.069], ["C", 0.5, 0.6667, 0.069], ["C", 0.5, 0.1667, 0.069], ["C", 0.6667, 0.5, 0.069], ["C", 0.8333, 0.8333, 0.069], ["C", 0.6667, 1.0, 0.069], ["C", 0.8333, 0.3333, 0.069], ["C", 0.0, 0.6667, 0.069], ["C", 0.0, 0.1667, 0.069], ["Si", 0.1667, 0.5, 0.1106], ["Si", 0.3333, 0.8333, 0.1106], ["Si", 0.1667, 1.0, 0.1106], ["Si", 0.3333, 0.3333, 0.1106], ["Si", 0.5, 0.6667, 0.1106], ["Si", 0.5, 0.1667, 0.1106], ["Si", 0.6667, 0.5, 0.1106], ["Si", 0.8333, 0.8333, 0.1106], ["Si", 0.6667, 1.0, 0.1106], ["Si", 0.8333, 0.3333, 0.1106], ["Si", 0.0, 0.6667, 0.1106], ["Si", 0.0, 0.1667, 0.1106], ["C", 0.1667, 0.6667, 0.1244], ["C", 0.3333, 0.0, 0.1244], ["C", 0.1667, 0.1667, 0.1244], ["C", 0.3333, 0.5, 0.1244], ["C", 0.5, 0.8333, 0.1244], ["C", 0.5, 0.3333, 0.1244], ["C", 0.6667, 0.6667, 0.1244], ["C", 0.8333, 0.0, 0.1244], ["C", 0.6667, 0.1667, 0.1244], ["C", 0.8333, 0.5, 0.1244], ["C", 0.0, 0.8333, 0.1244], ["C", 0.0, 0.3333, 0.1244], ["Si", 0.1667, 0.6667, 0.1659], ["Si", 0.3333, 0.0, 0.1659], ["Si", 0.1667, 0.1667, 0.1659], ["Si", 0.3333, 0.5, 0.1659], ["Si", 0.5, 0.8333, 0.1659], ["Si", 0.5, 0.3333, 0.1659], ["Si", 0.6667, 0.6667, 0.1659], ["Si", 0.8333, 0.0, 0.1659], ["Si", 0.6667, 0.1667, 0.1659], ["Si", 0.8333, 0.5, 0.1659], ["Si", 0.0, 0.8333, 0.1659], ["Si", 0.0, 0.3333, 0.1659], ["C", 1.0, 0.5, 0.1796], ["C", 0.1667, 0.8333, 0.1796], ["C", 0.0, 0.0, 0.1796], ["C", 0.1667, 0.3333, 0.1796], ["C", 0.3333, 0.6667, 0.1796], ["C", 0.3333, 0.1667, 0.1796], ["C", 0.5, 0.5, 0.1796], ["C", 0.6667, 0.8333, 0.1796], ["C", 0.5, 1.0, 0.1796], ["C", 0.6667, 0.3333, 0.1796], ["C", 0.8333, 0.6667, 0.1796], ["C", 0.8333, 0.1667, 0.1796], ["Si", 1.0, 0.5, 0.2212], ["Si", 0.1667, 0.8333, 0.2212], ["Si", 0.0, 0.0, 0.2212], ["Si", 0.1667, 0.3333, 0.2212], ["Si", 0.3333, 0.6667, 0.2212], ["Si", 0.3333, 0.1667, 0.2212], ["Si", 0.5, 0.5, 0.2212], ["Si", 0.6667, 0.8333, 0.2212], ["Si", 0.5, 1.0, 0.2212], ["Si", 0.6667, 0.3333, 0.2212], ["Si", 0.8333, 0.6667, 0.2212], ["Si", 0.8333, 0.1667, 0.2212], ["C", 0.1667, 0.6667, 0.235], ["C", 0.3333, 0.0, 0.235], ["C", 0.1667, 0.1667, 0.235], ["C", 0.3333, 0.5, 0.235], ["C", 0.5, 0.8333, 0.235], ["C", 0.5, 0.3333, 0.235], ["C", 0.6667, 0.6667, 0.235], ["C", 0.8333, 0.0, 0.235], ["C", 0.6667, 0.1667, 0.235], ["C", 0.8333, 0.5, 0.235], ["C", 0.0, 0.8333, 0.235], ["C", 0.0, 0.3333, 0.235], ["H", 0.1667, 0.6667, 0.2585], ["H", 0.3333, 0.0, 0.2585], ["H", 0.1667, 0.1667, 0.2585], ["H", 0.3333, 0.5, 0.2585], ["H", 0.5, 0.8333, 0.2585], ["H", 0.5, 0.3333, 0.2585], ["H", 0.6667, 0.6667, 0.2585], ["H", 0.8333, 0.0, 0.2585], ["H", 0.6667, 0.1667, 0.2585], ["H", 0.8333, 0.5, 0.2585], ["H", 0.0, 0.8333, 0.2585], ["H", 0.0, 0.3333, 0.2585], ["Ti", 0.4847, 0.1898, 0.9347], ["O", 0.1617, 0.914, 0.846], ["O", 0.6562, 0.3336, 0.6379], ["O", 0.1312, 0.6273, 0.6869], ["Ti", 0.2725, 0.353, 0.8837], ["O", 0.4972, 0.5205, 0.6369], ["O", 0.7077, 0.4967, 0.7535], ["O", 0.5852, 0.5046, 0.8016], ["Ti", 0.5078, 0.6448, 0.9353], ["Ti", 0.1493, 0.0192, 0.6675], ["Ti", 0.5264, 0.3538, 0.7715], ["O", 0.3821, 0.7051, 0.8388], ["O", 0.5311, 0.8284, 0.6906], ["Sn", 0.9956, 0.7251, 0.8352], ["Sn", 0.2963, 0.0751, 0.7362], ["O", 0.5098, 0.3299, 0.9093], ["O", 0.6712, 0.6761, 0.6823], ["O", 0.6764, 0.0131, 0.8379], ["Ti", 0.2152, 0.7478, 0.7641], ["O", 0.1425, 0.1254, 0.7473], ["O", 0.3487, 0.5445, 0.6861], ["O", 0.6637, 0.8249, 0.9638], ["O", 0.0013, 0.3522, 0.9184], ["O", 0.4052, 0.2385, 0.804], ["Sn", 0.9986, 0.6803, 0.6636], ["O", 0.7596, 0.3785, 0.8812], ["O", 0.1537, 0.2115, 0.9074], ["O", 0.6751, 0.6606, 0.915], ["O", 0.3391, 0.5153, 0.9163], ["O", 0.5198, 0.0019, 0.9637], ["O", 0.6297, 0.1143, 0.9113], ["O", 0.8259, 0.988, 0.9199], ["Sn", 0.1711, 0.5265, 0.939], ["O", 0.8264, 0.1559, 0.6381], ["O", 0.1969, 0.9678, 0.7828], ["O", 0.0355, 0.8573, 0.6861], ["O", 0.5119, 0.0181, 0.6386], ["O", 0.5045, 0.5217, 0.9648], ["O", 0.167, 0.434, 0.8666], ["Sn", 0.7176, 0.6805, 0.7765], ["O", 0.0329, 0.3587, 0.6889], ["O", 0.6466, 0.9962, 0.7416], ["Sn", 0.3286, 0.031, 0.8201], ["Sn", 0.0094, 0.9672, 0.7769], ["O", 0.4142, 0.9357, 0.7951], ["O", 0.3329, 0.1618, 0.6387], ["O", 0.336, 0.0104, 0.9171], ["Ti", 0.9764, 0.4743, 0.7147], ["O", 0.1597, 0.8478, 0.6377], ["O", 0.5249, 0.8152, 0.9183], ["O", 0.5288, 0.3586, 0.6963], ["Ti", 0.6439, 0.9792, 0.9356], ["O", 0.3537, 0.6981, 0.758], ["O", 0.2954, 0.4483, 0.8056], ["Sn", 0.999, 0.1689, 0.9368], ["O", 0.4874, 0.4834, 0.8632], ["O", 0.8333, 0.3111, 0.7319], ["O", 0.6254, 0.8045, 0.7844], ["Sn", 0.5258, 0.8557, 0.8139], ["O", 0.7417, 0.1906, 0.7888], ["Sn", 0.971, 0.4217, 0.8804], ["Ti", 0.8744, 0.191, 0.8149], ["O", 0.8237, 0.0508, 0.6868], ["O", 0.8985, 0.7792, 0.8038], ["O", 0.5064, 0.1831, 0.7516], ["O", 0.6418, 0.8377, 0.6383], ["O", 0.3283, 0.6562, 0.6374], ["O", 0.1332, 0.6863, 0.803], ["O", 0.8435, 0.6704, 0.6373], ["Ti", 0.85, 0.8215, 0.9345], ["O", 0.1716, 0.8344, 0.9642], ["O", 0.0136, 0.3731, 0.81], ["O", 0.9949, 0.0021, 0.9631], ["O", 0.1525, 0.6665, 0.9124], ["O", 0.322, 0.0799, 0.6921], ["O", 0.8608, 0.5444, 0.6965], ["Ti", 0.405, 0.3912, 0.8268], ["O", 0.0115, 0.0248, 0.6378], ["O", 0.1159, 0.1495, 0.6859], ["O", 0.9603, 0.096, 0.7992], ["O", 0.0124, 0.5214, 0.6376], ["Sn", 0.5074, 0.2103, 0.6679], ["O", 0.0668, 0.5842, 0.7457], ["Ti", 0.175, 0.8446, 0.9244], ["O", 0.5875, 0.638, 0.7382], ["Sn", 0.6642, 0.5059, 0.885], ["O", 0.6397, 0.3064, 0.9623], ["O", 0.3431, 0.6616, 0.9645], ["O", 0.0143, 0.5128, 0.9651], ["Sn", 0.678, 0.5429, 0.711], ["O", 0.8411, 0.6982, 0.9641], ["Sn", 0.1886, 0.5485, 0.8264], ["Ti", 0.5205, 0.6639, 0.6642], ["O", 0.1532, 0.3374, 0.9638], ["O", 0.2629, 0.2537, 0.8503], ["Sn", 0.6526, 0.1488, 0.8682], ["O", 0.2591, 0.8761, 0.7351], ["O", 0.4832, 0.1369, 0.8503], ["O", 0.0502, 0.5867, 0.8535], ["O", 0.867, 0.235, 0.8577], ["Sn", 0.1948, 0.3503, 0.7593], ["Ti", 0.6811, 0.1689, 0.7508], ["Ti", 0.9838, 0.1819, 0.6684], ["O", 0.393, 0.3588, 0.7512], ["Sn", 0.5343, 0.7892, 0.7344], ["O", 0.831, 0.1512, 0.9637], ["Ti", 0.6521, 0.0062, 0.6692], ["Ti", 0.1926, 0.5164, 0.6663], ["O", 0.1472, 0.3445, 0.6385], ["O", 0.618, 0.1308, 0.6889], ["O", 1.0, 0.8409, 0.9148], ["O", 0.8184, 0.6532, 0.8598], ["O", 0.3492, 0.1747, 0.9631], ["O", 0.8654, 0.8298, 0.7494]]}, "structure_after_r2scan": {"lattice_angstrom": [[9.228, 5.328, 0.0], [-9.228, 5.328, 0.0], [0.0, 0.0, 45.537]], "sites_fractional": [["Si", 0.0, 0.5029, 0.6024], ["Si", 0.1664, 0.8364, 0.6024], ["Si", 0.0018, 0.0042, 0.6025], ["Si", 0.166, 0.3372, 0.6026], ["Si", 0.3329, 0.6678, 0.6019], ["Si", 0.3345, 0.1676, 0.6028], ["Si", 0.5003, 0.5033, 0.6022], ["Si", 0.6653, 0.8344, 0.6033], ["Si", 0.5026, 0.003, 0.6039], ["Si", 0.6663, 0.3339, 0.6035], ["Si", 0.8346, 0.6679, 0.6024], ["Si", 0.8332, 0.1668, 0.6035], ["C", 0.1661, 0.6688, 0.5881], ["C", 0.3346, 0.0006, 0.5887], ["C", 0.1681, 0.17, 0.5886], ["C", 0.3317, 0.5003, 0.5877], ["C", 0.4994, 0.8349, 0.5888], ["C", 0.4991, 0.3343, 0.5888], ["C", 0.6673, 0.669, 0.5885], ["C", 0.8321, 0.9993, 0.5888], ["C", 0.6669, 0.1668, 0.5887], ["C", 0.8316, 0.4989, 0.5883], ["C", 0.9996, 0.8359, 0.588], ["C", 0.9976, 0.3336, 0.5886], ["Si", 0.167, 0.6676, 0.5469], ["Si", 0.3342, 0.0003, 0.5472], ["Si", 0.1677, 0.1679, 0.5471], ["Si", 0.3332, 0.5, 0.5468], ["Si", 0.5003, 0.8343, 0.5472], ["Si", 0.5002, 0.3338, 0.5472], ["Si", 0.6675, 0.6679, 0.5471], ["Si", 0.8332, 0.9999, 0.5472], ["Si", 0.6673, 0.1672, 0.5473], ["Si", 0.8332, 0.4997, 0.5471], ["Si", 0.0002, 0.8343, 0.5469], ["Si", 0.9996, 0.3336, 0.5471], ["C", 0.1667, 0.5, 0.5328], ["C", 0.3333, 0.8333, 0.5328], ["C", 0.1667, 1.0, 0.5328], ["C", 0.3333, 0.3333, 0.5328], ["C", 0.5, 0.6667, 0.5328], ["C", 0.5, 0.1667, 0.5328], ["C", 0.6667, 0.5, 0.5328], ["C", 0.8333, 0.8333, 0.5328], ["C", 0.6667, 1.0, 0.5328], ["C", 0.8333, 0.3333, 0.5328], ["C", 0.0, 0.6667, 0.5328], ["C", 0.0, 0.1667, 0.5328], ["Si", 0.1667, 0.5, 0.4912], ["Si", 0.3333, 0.8333, 0.4912], ["Si", 0.1667, 1.0, 0.4912], ["Si", 0.3333, 0.3333, 0.4912], ["Si", 0.5, 0.6667, 0.4912], ["Si", 0.5, 0.1667, 0.4912], ["Si", 0.6667, 0.5, 0.4912], ["Si", 0.8333, 0.8333, 0.4912], ["Si", 0.6667, 1.0, 0.4912], ["Si", 0.8333, 0.3333, 0.4912], ["Si", 0.0, 0.6667, 0.4912], ["Si", 0.0, 0.1667, 0.4912], ["C", 0.1667, 0.6667, 0.4774], ["C", 0.3333, 0.0, 0.4774], ["C", 0.1667, 0.1667, 0.4774], ["C", 0.3333, 0.5, 0.4774], ["C", 0.5, 0.8333, 0.4774], ["C", 0.5, 0.3333, 0.4774], ["C", 0.6667, 0.6667, 0.4774], ["C", 0.8333, 0.0, 0.4774], ["C", 0.6667, 0.1667, 0.4774], ["C", 0.8333, 0.5, 0.4774], ["C", 0.0, 0.8333, 0.4774], ["C", 0.0, 0.3333, 0.4774], ["Si", 0.1667, 0.6667, 0.4359], ["Si", 0.3333, 0.0, 0.4359], ["Si", 0.1667, 0.1667, 0.4359], ["Si", 0.3333, 0.5, 0.4359], ["Si", 0.5, 0.8333, 0.4359], ["Si", 0.5, 0.3333, 0.4359], ["Si", 0.6667, 0.6667, 0.4359], ["Si", 0.8333, 0.0, 0.4359], ["Si", 0.6667, 0.1667, 0.4359], ["Si", 0.8333, 0.5, 0.4359], ["Si", 0.0, 0.8333, 0.4359], ["Si", 0.0, 0.3333, 0.4359], ["C", 1.0, 0.5, 0.4222], ["C", 0.1667, 0.8333, 0.4222], ["C", 0.0, 0.0, 0.4222], ["C", 0.1667, 0.3333, 0.4222], ["C", 0.3333, 0.6667, 0.4222], ["C", 0.3333, 0.1667, 0.4222], ["C", 0.5, 0.5, 0.4222], ["C", 0.6667, 0.8333, 0.4222], ["C", 0.5, 1.0, 0.4222], ["C", 0.6667, 0.3333, 0.4222], ["C", 0.8333, 0.6667, 0.4222], ["C", 0.8333, 0.1667, 0.4222], ["Si", 1.0, 0.5, 0.3806], ["Si", 0.1667, 0.8333, 0.3806], ["Si", 0.0, 0.0, 0.3806], ["Si", 0.1667, 0.3333, 0.3806], ["Si", 0.3333, 0.6667, 0.3806], ["Si", 0.3333, 0.1667, 0.3806], ["Si", 0.5, 0.5, 0.3806], ["Si", 0.6667, 0.8333, 0.3806], ["Si", 0.5, 1.0, 0.3806], ["Si", 0.6667, 0.3333, 0.3806], ["Si", 0.8333, 0.6667, 0.3806], ["Si", 0.8333, 0.1667, 0.3806], ["C", 0.1667, 0.6667, 0.3668], ["C", 0.3333, 0.0, 0.3668], ["C", 0.1667, 0.1667, 0.3668], ["C", 0.3333, 0.5, 0.3668], ["C", 0.5, 0.8333, 0.3668], ["C", 0.5, 0.3333, 0.3668], ["C", 0.6667, 0.6667, 0.3668], ["C", 0.8333, 0.0, 0.3668], ["C", 0.6667, 0.1667, 0.3668], ["C", 0.8333, 0.5, 0.3668], ["C", 0.0, 0.8333, 0.3668], ["C", 0.0, 0.3333, 0.3668], ["H", 0.1667, 0.6667, 0.3433], ["H", 0.3333, 0.0, 0.3433], ["H", 0.1667, 0.1667, 0.3433], ["H", 0.3333, 0.5, 0.3433], ["H", 0.5, 0.8333, 0.3433], ["H", 0.5, 0.3333, 0.3433], ["H", 0.6667, 0.6667, 0.3433], ["H", 0.8333, 0.0, 0.3433], ["H", 0.6667, 0.1667, 0.3433], ["H", 0.8333, 0.5, 0.3433], ["H", 0.0, 0.8333, 0.3433], ["H", 0.0, 0.3333, 0.3433], ["Si", 0.0016, 0.4995, 0.9991], ["Si", 0.1684, 0.832, 0.9989], ["Si", 0.9998, 0.9971, 0.9991], ["Si", 0.1645, 0.3314, 0.9994], ["Si", 0.3344, 0.6633, 0.9995], ["Si", 0.3366, 0.1668, 0.9986], ["Si", 0.501, 0.4997, 0.9996], ["Si", 0.6671, 0.8285, 0.9996], ["Si", 0.5037, 0.9984, 0.9987], ["Si", 0.6636, 0.3275, 0.9974], ["Si", 0.8341, 0.6677, 0.9992], ["Si", 0.8326, 0.1629, 0.9991], ["C", 0.168, 0.6653, 0.0136], ["C", 0.3353, 0.9985, 0.0128], ["C", 0.1666, 0.1646, 0.0125], ["C", 0.3311, 0.4957, 0.0138], ["C", 0.5, 0.83, 0.0132], ["C", 0.5001, 0.3323, 0.0134], ["C", 0.6666, 0.6639, 0.0143], ["C", 0.8326, 0.996, 0.0137], ["C", 0.6672, 0.164, 0.0135], ["C", 0.8312, 0.4969, 0.0118], ["C", 0.0015, 0.8321, 0.0135], ["C", 0.9978, 0.33, 0.0136], ["Si", 0.1675, 0.6671, 0.0548], ["Si", 0.3343, 0.0002, 0.0545], ["Si", 0.1671, 0.1667, 0.0545], ["Si", 0.3331, 0.4994, 0.055], ["Si", 0.5003, 0.8332, 0.0548], ["Si", 0.5007, 0.3337, 0.0547], ["Si", 0.6671, 0.6666, 0.0552], ["Si", 0.8334, 0.9996, 0.0549], ["Si", 0.6673, 0.1669, 0.0547], ["Si", 0.8328, 0.4995, 0.0541], ["Si", 0.0007, 0.8337, 0.0548], ["Si", 0.9997, 0.333, 0.0549], ["C", 0.1667, 0.5, 0.069], ["C", 0.3333, 0.8333, 0.069], ["C", 0.1667, 1.0, 0.069], ["C", 0.3333, 0.3333, 0.069], ["C", 0.5, 0.6667, 0.069], ["C", 0.5, 0.1667, 0.069], ["C", 0.6667, 0.5, 0.069], ["C", 0.8333, 0.8333, 0.069], ["C", 0.6667, 1.0, 0.069], ["C", 0.8333, 0.3333, 0.069], ["C", 0.0, 0.6667, 0.069], ["C", 0.0, 0.1667, 0.069], ["Si", 0.1667, 0.5, 0.1106], ["Si", 0.3333, 0.8333, 0.1106], ["Si", 0.1667, 1.0, 0.1106], ["Si", 0.3333, 0.3333, 0.1106], ["Si", 0.5, 0.6667, 0.1106], ["Si", 0.5, 0.1667, 0.1106], ["Si", 0.6667, 0.5, 0.1106], ["Si", 0.8333, 0.8333, 0.1106], ["Si", 0.6667, 1.0, 0.1106], ["Si", 0.8333, 0.3333, 0.1106], ["Si", 0.0, 0.6667, 0.1106], ["Si", 0.0, 0.1667, 0.1106], ["C", 0.1667, 0.6667, 0.1244], ["C", 0.3333, 0.0, 0.1244], ["C", 0.1667, 0.1667, 0.1244], ["C", 0.3333, 0.5, 0.1244], ["C", 0.5, 0.8333, 0.1244], ["C", 0.5, 0.3333, 0.1244], ["C", 0.6667, 0.6667, 0.1244], ["C", 0.8333, 0.0, 0.1244], ["C", 0.6667, 0.1667, 0.1244], ["C", 0.8333, 0.5, 0.1244], ["C", 0.0, 0.8333, 0.1244], ["C", 0.0, 0.3333, 0.1244], ["Si", 0.1667, 0.6667, 0.1659], ["Si", 0.3333, 0.0, 0.1659], ["Si", 0.1667, 0.1667, 0.1659], ["Si", 0.3333, 0.5, 0.1659], ["Si", 0.5, 0.8333, 0.1659], ["Si", 0.5, 0.3333, 0.1659], ["Si", 0.6667, 0.6667, 0.1659], ["Si", 0.8333, 0.0, 0.1659], ["Si", 0.6667, 0.1667, 0.1659], ["Si", 0.8333, 0.5, 0.1659], ["Si", 0.0, 0.8333, 0.1659], ["Si", 0.0, 0.3333, 0.1659], ["C", 1.0, 0.5, 0.1796], ["C", 0.1667, 0.8333, 0.1796], ["C", 0.0, 0.0, 0.1796], ["C", 0.1667, 0.3333, 0.1796], ["C", 0.3333, 0.6667, 0.1796], ["C", 0.3333, 0.1667, 0.1796], ["C", 0.5, 0.5, 0.1796], ["C", 0.6667, 0.8333, 0.1796], ["C", 0.5, 1.0, 0.1796], ["C", 0.6667, 0.3333, 0.1796], ["C", 0.8333, 0.6667, 0.1796], ["C", 0.8333, 0.1667, 0.1796], ["Si", 1.0, 0.5, 0.2212], ["Si", 0.1667, 0.8333, 0.2212], ["Si", 0.0, 0.0, 0.2212], ["Si", 0.1667, 0.3333, 0.2212], ["Si", 0.3333, 0.6667, 0.2212], ["Si", 0.3333, 0.1667, 0.2212], ["Si", 0.5, 0.5, 0.2212], ["Si", 0.6667, 0.8333, 0.2212], ["Si", 0.5, 1.0, 0.2212], ["Si", 0.6667, 0.3333, 0.2212], ["Si", 0.8333, 0.6667, 0.2212], ["Si", 0.8333, 0.1667, 0.2212], ["C", 0.1667, 0.6667, 0.235], ["C", 0.3333, 0.0, 0.235], ["C", 0.1667, 0.1667, 0.235], ["C", 0.3333, 0.5, 0.235], ["C", 0.5, 0.8333, 0.235], ["C", 0.5, 0.3333, 0.235], ["C", 0.6667, 0.6667, 0.235], ["C", 0.8333, 0.0, 0.235], ["C", 0.6667, 0.1667, 0.235], ["C", 0.8333, 0.5, 0.235], ["C", 0.0, 0.8333, 0.235], ["C", 0.0, 0.3333, 0.235], ["H", 0.1667, 0.6667, 0.2585], ["H", 0.3333, 0.0, 0.2585], ["H", 0.1667, 0.1667, 0.2585], ["H", 0.3333, 0.5, 0.2585], ["H", 0.5, 0.8333, 0.2585], ["H", 0.5, 0.3333, 0.2585], ["H", 0.6667, 0.6667, 0.2585], ["H", 0.8333, 0.0, 0.2585], ["H", 0.6667, 0.1667, 0.2585], ["H", 0.8333, 0.5, 0.2585], ["H", 0.0, 0.8333, 0.2585], ["H", 0.0, 0.3333, 0.2585], ["Ti", 0.4814, 0.1796, 0.9359], ["O", 0.1429, 0.855, 0.8552], ["O", 0.6572, 0.3241, 0.6389], ["O", 0.1344, 0.6289, 0.6861], ["Ti", 0.2628, 0.3213, 0.8806], ["O", 0.4997, 0.5185, 0.6372], ["O", 0.7051, 0.4616, 0.7545], ["O", 0.5866, 0.4553, 0.8031], ["Ti", 0.499, 0.6272, 0.9335], ["Ti", 0.1498, 0.0036, 0.6666], ["Ti", 0.5656, 0.2848, 0.7768], ["O", 0.364, 0.663, 0.8313], ["O", 0.5687, 0.8258, 0.6945], ["Sn", 0.9852, 0.6966, 0.8334], ["Sn", 0.2998, 0.0893, 0.733], ["O", 0.5089, 0.3199, 0.91], ["O", 0.6672, 0.6434, 0.6855], ["O", 0.6339, 0.0008, 0.8286], ["Ti", 0.2198, 0.7537, 0.7666], ["O", 0.1213, 0.1024, 0.7477], ["O", 0.3542, 0.5443, 0.6859], ["O", 0.6634, 0.819, 0.9635], ["O", 0.9964, 0.3397, 0.916], ["O", 0.4248, 0.2037, 0.8066], ["Sn", 0.9875, 0.6673, 0.6643], ["O", 0.7423, 0.3472, 0.8769], ["O", 0.1479, 0.1926, 0.9068], ["O", 0.6681, 0.6448, 0.9138], ["O", 0.3302, 0.4983, 0.9145], ["O", 0.519, 0.9997, 0.9629], ["O", 0.6349, 0.0963, 0.909], ["O", 0.8235, 0.9778, 0.9195], ["Sn", 0.1662, 0.5173, 0.9371], ["O", 0.8336, 0.1515, 0.6392], ["O", 0.1324, 0.9688, 0.8009], ["O", 0.0262, 0.8478, 0.6857], ["O", 0.5159, 0.0134, 0.6402], ["O", 0.5, 0.5123, 0.9643], ["O", 0.1507, 0.3892, 0.8624], ["Sn", 0.6964, 0.6302, 0.7778], ["O", 0.047, 0.3586, 0.6885], ["O", 0.6924, 0.9982, 0.7454], ["Sn", 0.2868, 0.0116, 0.8293], ["Sn", 0.9769, 0.9459, 0.7754], ["O", 0.3536, 0.907, 0.8], ["O", 0.3337, 0.1528, 0.6388], ["O", 0.3381, 0.0047, 0.9183], ["Ti", 0.9945, 0.4748, 0.7153], ["O", 0.155, 0.84, 0.6382], ["O", 0.5217, 0.8009, 0.9177], ["O", 0.5194, 0.3167, 0.6963], ["Ti", 0.641, 0.9673, 0.935], ["O", 0.4012, 0.7635, 0.76], ["O", 0.2829, 0.3984, 0.8032], ["Sn", 0.996, 0.1589, 0.9366], ["O", 0.4738, 0.4517, 0.8613], ["O", 0.8553, 0.309, 0.7323], ["O", 0.6115, 0.7615, 0.7867], ["Sn", 0.486, 0.8277, 0.8058], ["O", 0.6963, 0.215, 0.7837], ["Sn", 0.9496, 0.3749, 0.876], ["Ti", 0.8265, 0.1699, 0.8076], ["O", 0.8454, 0.0516, 0.6878], ["O", 0.8822, 0.7354, 0.8002], ["O", 0.5036, 0.1354, 0.7461], ["O", 0.6503, 0.834, 0.6396], ["O", 0.3309, 0.6584, 0.6375], ["O", 0.11, 0.6534, 0.8007], ["O", 0.8387, 0.664, 0.6376], ["Ti", 0.8418, 0.8082, 0.934], ["O", 0.1666, 0.8284, 0.9634], ["O", 0.9895, 0.3421, 0.8057], ["O", 0.9924, 0.996, 0.963], ["O", 0.1633, 0.6691, 0.9125], ["O", 0.3189, 0.0425, 0.6907], ["O", 0.8616, 0.5329, 0.6986], ["Ti", 0.4053, 0.3579, 0.8241], ["O", 0.0163, 0.0238, 0.6382], ["O", 0.1375, 0.1511, 0.6855], ["O", 0.8891, 0.0574, 0.7935], ["O", 0.01, 0.5153, 0.638], ["Sn", 0.5065, 0.1775, 0.6663], ["O", 0.1064, 0.5824, 0.7443], ["Ti", 0.1727, 0.8383, 0.9232], ["O", 0.5556, 0.5843, 0.7404], ["Sn", 0.6547, 0.4832, 0.8838], ["O", 0.6391, 0.2999, 0.9625], ["O", 0.3377, 0.6506, 0.9635], ["O", 0.0118, 0.5025, 0.964], ["Sn", 0.6611, 0.4994, 0.713], ["O", 0.836, 0.6885, 0.964], ["Sn", 0.1671, 0.5087, 0.8225], ["Ti", 0.5302, 0.6542, 0.6663], ["O", 0.149, 0.3295, 0.9629], ["O", 0.264, 0.2083, 0.8494], ["Sn", 0.6299, 0.1177, 0.8655], ["O", 0.1959, 0.8836, 0.7467], ["O", 0.4435, 0.0945, 0.859], ["O", 0.0328, 0.5457, 0.8509], ["O", 0.8401, 0.1934, 0.8528], ["Sn", 0.2307, 0.3394, 0.7554], ["Ti", 0.6808, 0.1491, 0.7352], ["Ti", 0.0085, 0.1875, 0.668], ["O", 0.3953, 0.288, 0.7526], ["Sn", 0.5892, 0.7874, 0.7391], ["O", 0.8294, 0.1454, 0.9632], ["Ti", 0.6771, 0.9927, 0.6702], ["Ti", 0.2002, 0.5215, 0.6656], ["O", 0.1533, 0.3439, 0.6385], ["O", 0.629, 0.1152, 0.6924], ["O", 0.9937, 0.8305, 0.9151], ["O", 0.8085, 0.6273, 0.8589], ["O", 0.3466, 0.1705, 0.9631], ["O", 0.814, 0.8048, 0.7491]]}, "definitions": "The barrier for holes is the channel's valence edge less the insulator's, and that for electrons is the insulator's conduction edge less the channel's. By our own rule, the glass's valence edge passes over one filled level for every 20 anions, which in oxides usually puts it 0.2 to 0.7 eV under the highest, and with nitrogen can put it further. Its conduction edge passes over up to as many empty levels that are spread over fewer than ten atoms.", "run_times": ["r²SCAN and HSE06 on the channel's crystal (8 atoms): 8 s on 16 vCPUs (Intel Xeon).", "melt, quench and vibrations of the glass with PET-MAD, 6 runs (108 atoms): 1,410 to 3,450 s each on 4 vCPUs (AMD EPYC).", "r²SCAN relaxation of the glass in the DFT code, 6 runs (108 atoms): 297 to 1,171 s each on 16 vCPUs (Intel Xeon).", "levels of the glass in the DFT code, once with HSE06 and twice with dielectric-dependent PBE0, 6 runs (108 atoms): 498 to 1,029 s each on 16 vCPUs (Intel Xeon).", "melt and quench of the insulator on the channel with PET-MAD, 10 runs (282 atoms): 1,013 to 1,596 s each on 16 vCPUs (AMD EPYC, Intel Xeon).", "r²SCAN relaxation of the stack in the DFT code, 10 runs (378 atoms): 293 to 810 s each on 16 vCPUs (Intel Xeon)."]}